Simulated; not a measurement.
{"formula": "CaN2", "space_group": "C2/c", "property": "plasma frequency and Fermi velocity", "method": {"name": "r²SCAN", "program": "The DFT code and BoltzTraP2 26.3.1", "known_error": "In our tests on 28 metals, its plasma frequencies missed the measured ones by 13% in the median and were mostly too high, most of all in the magnets Fe and FeSn, at 1.7 and 2.6 times the measured."}, "notes": ["BoltzTraP2 interpolated the bands from 1874 irreducible k-points. The sums over the Fermi surface are at 300 K, without spin–orbit coupling, averaged over magnetic domains. The plasma frequency is Drude's, unscreened. All electrons are taken to have one mean free path λ, which isn't calculated. Correlations that make electrons heavier are left out.", "These are the figures of the magnetic order that is given, and can change much with that order."], "caution": "The crystal's structure or ground state is in some doubt; see the notes after the results.", "structure": {"cell": {"a": 6.222, "b": 3.945, "c": 6.546, "beta": 105.05}, "sites": [["Ca", "4e", 0, 0.192, 0.25], ["N", "8f", 0.2027, 0.3707, 0.9448]], "relaxed_in": "r²SCAN", "starting_structure": "a calculated one from the Open Quantum Materials Database"}, "values": {"plasma_frequency_eV": 2.53, "rms_fermi_velocity_1e5_m_per_s": 4.37, "resistivity_times_mean_free_path_1e-16_ohm_m2": 38.0, "lowest_plasma_frequency_eV": 0.58, "highest_plasma_frequency_eV": 3.64, "resistivity_times_mean_free_path_along_best_axis_1e-16_ohm_m2": 19.2, "resistivity_times_mean_free_path_along_worst_axis_1e-16_ohm_m2": 368}, "ground_state": {"method": "r²SCAN", "program": "dft", "energy_above_hull_meV_per_atom": 0, "magnetic_order": "antiferromagnetic"}, "notes_on_the_results": {"notes": ["The plasma frequency is 3.64 eV along a, 2.38 along b and 0.58 normal to the ab plane, with a root mean square of 2.53. On their own k-mesh, these sums have 0.17 states per eV and atom at the Fermi level.", "The resistivity times λ is 19.2 × 10⁻¹⁶ Ω m² along a, 41.7 along b and 368 normal to the ab plane, with a harmonic mean of 38.0.", "The remaining notes are on the crystal's structure and ground state.", "Only some starts reach its moments, and DFT often gives such a metal moments that the real one lacks, so this one's may not be real.", "In its magnetic order, a distortion shifts atoms by up to 0.02 Å, which is averaged out in the structure that is given."]}, "run_times": {"this_property": ["r²SCAN single point with band energies, 5 runs (12 atoms, 616 k-points, spin-polarised): from 26 s (bands at 320 k-points) to 53 s (bands at 1,874 k-points) on 16 vCPUs (AMD EPYC), summing to 3.1 min.", "BoltzTraP2, band interpolation and Boltzmann transport, 3 runs (12 atoms, 6 bands): from 4 s (244 irreducible k-points) to 15 s (1,874 irreducible k-points) on 4 vCPUs (Intel Xeon), summing to 27 s.", "Together these used 51 vCPU-minutes."]}}